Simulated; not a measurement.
{"material": "GaN with La on 8.33% of the cation sites, as a (0001) film at 0% biaxial strain", "series": ["GaN with 4 X on cation sites, in a cell of 48 formula units, as a film at 0% strain: the element X changes", "Wurtzites with 4 La on cation sites, in a cell of 48 formula units, as a film at 0% strain: the host changes", "GaN with n La on cation sites, in a cell of 48 formula units, as a film at 0% strain: the number n changes", "GaN with 4 La on cation sites, in a cell of 48 formula units, as a film: the strain changes"], "method": "Plane-wave PAW DFT in our DFT code, with static nuclei, in a neutral periodic cell of 48 formula units, Ga44La4N48. Structures were searched with the learned potential PET-MAD, which also proposed the steps, and relaxed on r²SCAN+rVV10's forces at the k-point (¼, ¼, ¼). Values in r²SCAN, PBEsol and LDA are each relaxed again in that functional, on its own lattice, and HSE06's are single points on the r²SCAN+rVV10 structures. Energies, gaps and charges are taken on four k-points that include Γ, after a search for lower electronic states, which also tries spin in the main method, and in the others if the gap is narrow. A gap is between the last filled and the first empty level there, a defect's included. The smooth cutoff is centred at 570 eV, or 510 eV in HSE06. The film is a bulk cell with no surfaces, whose plane is held at this strain from the same composition's stress-free wurtzite phase (positive is tensile). Its height is free. The cations are in one fixed quasi-random arrangement. Coordinations are Hoppe's effective ones, with their weighted bond lengths. The dopants' and vacancies' sites aren't searched again in the reversed state, so it can differ in energy. Uniform reversal is a climbing elastic band on which the columns of atoms along c are held in step. The atoms are otherwise free. A barrier is its top over the starting state. That top wasn't tested for a second unstable direction, so a lower way may lie beside it. The polarisation is half the charge that a reversal moves along c, by Berry phases. Those phases, and the images' and the reversed state's energies, are at (¼, ¼, ¼). The steepest slope is the field along c at which the band's own path would run downhill throughout. Nothing is relaxed in a field, so it only estimates the intrinsic coercive field. Real films switch by nuclei and moving walls, at lower fields. The free path holds no atoms, and its barrier depends on the cell's size. It was searched with PET-MAD, on which its way between the saddles rests. The other methods have only the saddle that is highest in the main one.", "known_errors": ["The checks against measurements give mean differences, for r²SCAN+rVV10 unless another method is named. Our marks were set beforehand. A value's is in brackets, and changes between compositions or stresses have to be within 50% of their size, with 80% going the right way.", "The polarisation, against the remanent one of AlScN, AlBN, AlYN, AlGdN, GaScN and ZnMgO films: 7% off on 15 values (mark 10%); the changes are 37% off; 6 of 6 go the right way. This met our marks.", "The steepest slope of a uniform reversal's energy against its polarisation, in stress-free cells, against alloy films' coercive fields: 4.0 times as large on 9 values (mark 50%). This missed our marks. In clamped AlScN it's 6 times. Films switch by nuclei and moving walls.", "That slope's relative changes, against those of coercive fields: the changes are 39% off; 12 of 14 go the right way. This met our marks.", "Barriers have no measured values. Other dopants weren't checked, nor the effects of vacancies.", "VASP's r²SCAN+rVV10 differs by 1% on 6 barriers (of 228 meV per formula unit on average).", "In undoped crystals, on 24 barriers (of 409 meV per formula unit on average), the differences from the RPA are 3% for r²SCAN+rVV10, 4% for r²SCAN, 8% for PBEsol, 4% for LDA and 2% for HSE06.", "The free path is searched twice, the second time harder, and the lower sound one is kept. ", "Our DFT code warns that the Berry phases' mesh is coarse, but 2×2×4 k-points changed 7 polarisations by 0.2% at most.", "Another quasi-random arrangement of the dopants changed 12 uniform barriers by 4% on average, and 19 meV per formula unit at most."], "starting_state": {"r²SCAN+rVV10": {"a_A": 3.248, "c_A": 5.249, "c_over_a": 1.616, "mean_u": 0.3787, "least_and_most_buckling_of_a_column_A": [0.44, 0.71], "volume_per_cation_site_A3": 23.98, "by_element": {"Ga": {"coordination": 4.0, "bond_A": 1.956, "bader_charge_e": 1.65}, "La": {"coordination": 4.1, "bond_A": 2.326, "bader_charge_e": 1.85}, "N": {"coordination": 3.8, "bond_A": 1.961, "bader_charge_e": -1.66}}, "mean_stress_in_the_plane_GPa": 0.0}, "gap_eV": {"r²SCAN+rVV10": 1.88, "HSE06": 2.8}}, "uniform_reversal": {"by the layered hexagonal structure": {"motion": "Each buckled layer flattens, and buckles the other way.", "barrier_meV_per_formula_unit": {"r²SCAN+rVV10": 507.8, "r²SCAN": 492.7, "PBEsol": 480.2, "LDA": 506.9, "HSE06": 501.0}, "polarisation_uC_per_cm2": {"r²SCAN+rVV10": 126.5, "r²SCAN": 125.8, "PBEsol": 126.0, "LDA": 128.6}, "steepest_slope_as_a_field_there_and_back_MV_per_cm": {"r²SCAN+rVV10": [42.4, 40.7], "r²SCAN": [41.5, 40.1], "PBEsol": [40.3, 39.2], "LDA": [43.0, 41.3]}, "reversed_state's_energy_meV_per_formula_unit": {"r²SCAN+rVV10": 1.2, "r²SCAN": 1.2, "PBEsol": 1.1, "LDA": 1.2}, "r²SCAN+rVV10": {"anions'_mean_travel_against_the_cations_A": 1.273, "effective_charge_of_an_anion_over_that_travel_e": -2.97, "images": {"charge_switched_uC_per_cm2": [0.0, 1.3, 10.0, 29.5, 56.2, 89.0, 125.7, 162.8, 196.1, 222.8, 242.5, 251.7, 252.9], "energy_meV_per_formula_unit": [0.0, 4.2, 36.9, 147.5, 310.4, 453.4, 508.7, 452.7, 309.4, 152.1, 43.8, 7.1, 1.2], "largest_force_left_eV_per_A": 0.05}}, "top": {"r²SCAN+rVV10": {"a_A": 3.248, "c_A": 5.341, "c_over_a": 1.644, "mean_u": 0.5, "least_and_most_buckling_of_a_column_A": [-0.02, 0.01], "volume_per_cation_site_A3": 24.4, "by_element": {"Ga": {"coordination": 3.2, "bond_A": 1.872, "bader_charge_e": 1.66}, "La": {"coordination": 3.7, "bond_A": 2.29, "bader_charge_e": 1.86}, "N": {"coordination": 3.0, "bond_A": 1.871, "bader_charge_e": -1.68}}, "mean_stress_in_the_plane_GPa": -11.2}, "gap_eV": {"r²SCAN+rVV10": 1.96, "HSE06": 2.79}}}}, "lowest_free_path_found": {"search": "PET-MAD relaxed 10 paths, towards 1 reversed state. The one that was kept, by its r²SCAN+rVV10 top, began as the route by the layered hexagonal structure, taken by single columns. It has 21 high summits in PET-MAD, of which r²SCAN+rVV10 refined 1.", "barrier_meV_per_formula_unit": {"r²SCAN+rVV10": 88.3, "r²SCAN": 82.0, "PBEsol": 82.8, "LDA": 89.0, "HSE06": 79.6}, "r²SCAN+rVV10": {"barrier_eV_per_cell": 4.24, "barrier_over_the_lowest_uniform_one": 0.17, "columns_at_the_top": {"under a fifth of the way": 10, "on their way": 1, "over four fifths of the way": 13}}, "top": {"r²SCAN+rVV10": {"a_A": 3.248, "c_A": 5.377, "c_over_a": 1.655, "mean_u": 0.5143, "least_and_most_buckling_of_a_column_A": [-0.76, 0.79], "volume_per_cation_site_A3": 24.57, "by_element": {"Ga": {"coordination": 3.9, "bond_A": 1.951, "bader_charge_e": 1.65}, "La": {"coordination": 4.1, "bond_A": 2.343, "bader_charge_e": 1.87}, "N": {"coordination": 3.7, "bond_A": 1.956, "bader_charge_e": -1.67}}, "mean_stress_in_the_plane_GPa": -0.1}, "gap_eV": {"r²SCAN+rVV10": 1.81, "HSE06": 2.71}}}, "changes": {"from": "GaN with La on 8.33% of the cation sites, stress-free", "the barrier to uniform reversal by the layered hexagonal structure, in meV per formula unit": {"r²SCAN+rVV10": 72.5, "r²SCAN": 54.6, "PBEsol": 73.3, "LDA": 82.3, "HSE06": 66.3, "methods_agree_on_the_sign": "yes"}, "the barrier on the lowest free path found, in meV per formula unit": {"r²SCAN+rVV10": 0.0, "r²SCAN": 0.0, "PBEsol": 0.0, "LDA": 0.0, "HSE06": 0.0, "methods_agree_on_the_sign": "too close to tell"}, "the polarisation that reverses by the layered hexagonal structure, in μC/cm²": {"r²SCAN+rVV10": 0.0, "r²SCAN": 0.0, "PBEsol": 0.0, "LDA": 0.0, "methods_agree_on_the_sign": "too close to tell"}}, "r²SCAN+rVV10_structure_at_the_top_by_the_layered_hexagonal_structure": {"cell_A": [[9.745, 0.0, 0.0], [0.0, 11.253, 0.0], [0.0, 0.0, 10.681]], "fractional_positions": {"Ga": "0.0003 0.9981 0.9800; 0.1642 0.2524 0.9790; 0.0018 0.1682 0.2023; 0.1622 0.4232 0.1913; 0.9902 0.0019 0.4584; 0.1559 0.2559 0.4539; 0.0006 0.1677 0.7393; 0.1613 0.4133 0.7224; 0.0018 0.5011 0.9629; 0.1631 0.7503 0.9657; 0.0003 0.6678 0.2151; 0.1645 0.9136 0.2019; 0.9876 0.5005 0.4764; 0.1549 0.7542 0.4713; 0.9999 0.6637 0.7348; 0.1599 0.9159 0.7255; 0.3320 0.9947 0.9688; 0.5011 0.2474 0.9856; 0.3277 0.1675 0.1897; 0.5001 0.4105 0.2029; 0.5140 0.2498 0.4406; 0.3276 0.1594 0.7576; 0.3348 0.4980 0.9615; 0.5003 0.7500 0.9446; 0.3264 0.6700 0.1970; 0.4953 0.9266 0.2195; 0.5066 0.7532 0.5053; 0.3248 0.6703 0.7407; 0.5005 0.9179 0.7316; 0.6688 0.9941 0.9534; 0.8350 0.2452 0.9723; 0.6709 0.1610 0.1938; 0.8369 0.4082 0.1929; 0.6778 0.0041 0.4970; 0.8355 0.2485 0.4706; 0.6740 0.1578 0.7459; 0.8399 0.4129 0.7583; 0.6665 0.4980 0.9689; 0.8328 0.7506 0.9648; 0.8371 0.9230 0.2263; 0.6844 0.5004 0.4639; 0.8371 0.7519 0.4998; 0.6746 0.6691 0.7324; 0.8424 0.9163 0.7282", "La": "0.3298 0.0112 0.4760; 0.5114 0.4033 0.6906; 0.3256 0.5039 0.4565; 0.6630 0.6685 0.2273", "N": "0.9990 0.0048 0.1972; 0.1650 0.2531 0.1909; 0.0010 0.1638 0.4762; 0.1280 0.4115 0.4226; 0.0036 0.0029 0.7415; 0.1671 0.2508 0.7416; 0.0004 0.1650 0.9654; 0.1686 0.4200 0.9930; 0.9912 0.5051 0.1926; 0.1616 0.7454 0.1879; 0.0013 0.6612 0.4993; 0.1371 0.9089 0.4305; 0.0034 0.4971 0.7467; 0.1604 0.7556 0.7493; 0.9945 0.6674 0.9507; 0.1683 0.9161 0.9976; 0.3291 0.0068 0.2224; 0.4983 0.2431 0.1862; 0.3357 0.2175 0.4803; 0.5346 0.4119 0.4289; 0.3254 0.9948 0.7229; 0.5017 0.2155 0.7378; 0.3306 0.1625 0.9668; 0.4958 0.4124 0.9625; 0.3367 0.5037 0.2104; 0.4700 0.7687 0.2156; 0.3297 0.7016 0.4912; 0.5266 0.9133 0.5083; 0.3123 0.5079 0.7105; 0.5021 0.7460 0.7340; 0.3328 0.6647 0.9487; 0.4974 0.9173 0.9423; 0.6667 0.9951 0.2080; 0.8358 0.2456 0.2189; 0.6722 0.1628 0.4572; 0.8333 0.4117 0.4930; 0.6744 0.9940 0.7428; 0.8318 0.2477 0.7242; 0.6701 0.1611 0.9825; 0.8387 0.4093 0.9581; 0.6687 0.4737 0.1664; 0.8606 0.7659 0.2592; 0.6686 0.6630 0.4810; 0.8361 0.9188 0.4965; 0.6877 0.5110 0.7646; 0.8371 0.7515 0.7050; 0.6666 0.6717 0.9774; 0.8364 0.9134 0.9582"}}, "run_times": ["one route's r²SCAN+rVV10 relaxations and elastic bands in our DFT code, with starts and steps from PET-MAD (96 atoms): 1,877 s on 8 vCPUs (Intel Xeon).", "a search for paths with PET-MAD, and its r²SCAN+rVV10 saddles in our DFT code, 2 runs (96 atoms): 1,953 to 4,793 s each on 16 vCPUs (AMD EPYC, Intel Xeon).", "r²SCAN+rVV10 single points in our DFT code, with a search for lower electronic states and Bader charges (96 atoms): 554 s on 8 vCPUs (Intel Xeon).", "the phases, bands and saddle relaxed again in r²SCAN, in our DFT code, with steps from PET-MAD (96 atoms): 1,466 s on 8 vCPUs (Intel Xeon).", "r²SCAN single points in our DFT code, with a search for lower electronic states (96 atoms): 90 s on 8 vCPUs (AMD EPYC).", "the phases, bands and saddle relaxed again in PBEsol, in our DFT code, with steps from PET-MAD (96 atoms): 1,946 s on 8 vCPUs (Intel Xeon).", "PBEsol single points in our DFT code, with a search for lower electronic states (96 atoms): 111 s on 8 vCPUs (Intel Xeon).", "the phases, bands and saddle relaxed again in LDA, in our DFT code, with steps from PET-MAD (96 atoms): 784 s on 8 vCPUs (Intel Xeon).", "LDA single points in our DFT code, with a search for lower electronic states (96 atoms): 55 s on 8 vCPUs (AMD EPYC).", "HSE06 single points in our DFT code, with a search for lower electronic states (96 atoms): 805 s on 16 vCPUs (AMD EPYC).", "r²SCAN+rVV10 single points in our DFT code, with a search for lower electronic states and Berry phases (96 atoms): 185 s on 8 vCPUs (AMD EPYC).", "r²SCAN single points in our DFT code, with a search for lower electronic states and Berry phases (96 atoms): 389 s on 8 vCPUs (Intel Xeon).", "PBEsol single points in our DFT code, with a search for lower electronic states and Berry phases (96 atoms): 184 s on 8 vCPUs (AMD EPYC).", "LDA single points in our DFT code, with a search for lower electronic states and Berry phases (96 atoms): 219 s on 8 vCPUs (Intel Xeon)."]}